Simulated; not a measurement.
{"formula": "PdPtGa", "space_group": "Pnma", "property": "electric field gradients and quadrupole couplings", "method": {"name": "r²SCAN", "program": "our DFT code", "known_error": "These runs use's own PAW data, which differ from the ground state's."}, "notes": ["The gradients are for atoms at rest. Vzz is the tensor's principal value of largest size. A coupling is the size of eQVzz/h, for the isotope's tabulated quadrupole moment Q (Stone, IAEA, INDC(NDS)-0833, 2021).", "Spin–orbit coupling is left out, which can move the gradients at and beside Pt. In our tests it moved some heavy elements' by next to nothing, and Bi's in Bi₂Se₃ by over half.", "We haven't compared a gradient at Pt with measurement, so the known error doesn't cover it."], "caution": "Some of these results are doubtful; see the notes after them.", "structure": {"cell": {"a": 5.606, "b": 4.057, "c": 7.804}, "sites": [["Pd", "4c", 0.0418, 0.25, 0.2028], ["Pt", "4c", 0.1625, 0.25, 0.5664], ["Ga", "4c", 0.2109, 0.25, 0.8896]], "relaxed_in": "r²SCAN", "starting_structure": "a calculated one from the Alexandria database"}, "values": {"sites": {"Pd": {"Vzz_1e21_V_per_m2": -3.48, "asymmetry": 0.63, "isotope": "105Pd", "quadrupole_coupling_size_MHz": 55.6, "highest_NQR_line_MHz": 15.6}, "Pt": {"Vzz_1e21_V_per_m2": 6.86, "asymmetry": 0.11, "Vzz_axis": "towards a neighbouring Ga"}, "Ga": {"Vzz_1e21_V_per_m2": 5.8, "asymmetry": 0.38, "isotope": "69Ga", "quadrupole_coupling_size_MHz": 24.0, "highest_NQR_line_MHz": 12.3}}}, "ground_state": {"method": "r²SCAN", "program": "our DFT code", "energy_above_hull_meV_per_atom": 0, "magnetic_order": "none"}, "notes_on_the_results": {"notes": ["Among the atoms of Pt, Vzz lies along 2 different directions.", "By Löwdin's projections in our DFT code, Pt's d orbitals hold 9.06 electrons, and dxy + dx²−y² − (dxz + dyz)/2 − dz² is −0.01, with z along the axis of Vzz. These counts move charge from anions to cations, so they compare only between sites with like neighbours, and to about 0.03 electron. A positive imbalance makes Vzz more positive, but uneven p orbitals, which aren't counted, often outweigh it.", "The gradient at Pd and Pt is what is left of large parts that cancel. In our repeats of gradients over 0.3 × 10²¹ V/m² that passed our other checks, our DFT code's and VASP's sizes differed by over a quarter at 3 of 36 sites of Pd.", "At Pd and Ga, a coarser mesh of k-points may change the gradient by up to a quarter, or by 0.04 × 10²¹ V/m² where it is small."]}, "run_times": {"this_property": ["Our DFT code, r²SCAN single point with electric field gradients (12 atoms, 1,056 k-points): 2.9 min on 4 vCPUs (Intel Xeon).", "Our DFT code, r²SCAN single point with electric field gradients on a coarser k-mesh as a check (12 atoms, 490 k-points): 65 s on 4 vCPUs (Intel Xeon).", "Our DFT code, r²SCAN single point (12 atoms, 490 k-points): 53 s on 4 vCPUs (AMD EPYC).", "Together these used 19 vCPU-minutes."]}}